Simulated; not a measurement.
{"formula": "KNaNbOF5", "space_group": "P4/nmm", "property": "spin–orbit splittings at the band edges", "method": {"name": "r²SCAN with spin–orbit coupling", "program": "dft", "known_error": "In our tests on 11 semiconductors with no atom heavier than tellurium, r²SCAN's split-off energies were typically 5% under the measured ones (in Carrier and Wei, arXiv:cond-mat/0403409), while its gaps are usually too narrow, and its spin splittings have had only one test against measurement (Sakano et al., arXiv:1205.3005)."}, "notes": ["The bands, and so the gap, were made self-consistent with spin–orbit coupling, with no atom moved.", "The crystal has an inversion, which with time reversal keeps every level twofold, so no band's spins are split.", "The remaining notes are on the crystal's structure and ground state.", "In a wide-gap oxide of Ti, V, Nb, Ta, Mo or W, the gap in r²SCAN is typically 0 to 15% below the measured edge of absorption, by our tests."], "values": {"r²SCAN_gap_without_the_coupling_eV": 5.1, "r²SCAN_gap_with_the_coupling_eV": 5.1, "valence_top_at": "X", "conduction_bottom_at": "Γ", "valence_spin_splitting_meV": 0, "valence_spin_splitting_coefficient_α_eV_Å": 0, "conduction_spin_splitting_meV": 0, "conduction_spin_splitting_coefficient_α_eV_Å": 0}, "structure": {"origin_choice": 2, "cell": {"a": 5.918, "c": 8.514}, "sites": [["K", "2a", 0.75, 0.25, 0], ["Na", "2c", 0.25, 0.25, 0.266], ["Nb", "2c", 0.25, 0.25, 0.736], ["O", "2c", 0.25, 0.25, 0.5336], ["F", "2c", 0.25, 0.25, 0.9905], ["F", "8j", 0.0191, 0.0191, 0.7751]], "relaxed_in": "r²SCAN", "starting_structure": "a calculated one from the Materials Project"}, "ground_state": {"method": "r²SCAN", "program": "dft", "energy_above_hull_meV_per_atom": 9, "magnetic_order": "none"}, "notes_on_the_results": {"notes": ["Without the coupling, neither edge is a threefold level that lies clear of the other bands, so no split-off energy is given."]}, "run_times": {"this_property": ["r²SCAN+SOC single point with band energies (18 atoms, 36 k-points, with a search for the band edges over many further k-points): 13 s on 16 vCPUs (AMD EPYC)."]}}